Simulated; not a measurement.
{"property": "adsorption energy", "adsorbate": "Hf(NMe2)4", "adsorbate_name": "tetrakis(dimethylamido)hafnium", "adsorbate_formula": "C8H24HfN4", "surface": "bare tetragonal SrTiO₃(001), TiO₂-ended", "series": ["Adsorption of Hf(NMe2)4 on bare TiO₂ and SrTiO₃, changing the form and face"], "definition": "The energy of the slab with one adsorbate, less those of the relaxed clean slab and the free adsorbate, so that a negative one means binding. It has no zero-point, thermal or spin–orbit term.", "method": "Plane-wave PAW DFT, with a dipole correction and Gaussian smearing of 0.01 eV, extrapolated to none. r²SCAN+rVV10 relaxed the slabs at a cutoff of 570 eV with a shifted 2×2 mesh. rev-vdW-DF2, RPBE-D3, HSE06-D3 and ωB97M-V are self-consistent single points on those structures, at 510 eV (570 for ωB97M-V). D3 is the dftd3 library's, with zero damping for RPBE and Becke–Johnson damping for HSE06. The free adsorbate is in a box, at Γ, relaxed from a conformer that the learned potential OrbMol chose. The DFT code's cutoffs are the middle of a smooth edge, and its single points have its search for lower electronic states. The slab's runs have no spin, and that with the adsorbate was tested for a magnetic state.", "slab": "The slab was cut from the bulk crystal, with 5 planes, of which the lowest 2 are held. Its back is bare and relaxed. Its cell has 24 Ti, 64 O and 16 Sr, and one adsorbate on one side, which is 0.83 per nm².", "search": "The learned potential PET-MAD with D3 and another learned potential proposed poses from 240 starts and 48 further moves. DFT took a few steps in 10 trials, and went on to relax 3. The search was for the whole molecule, and didn't look for its reactions, whose products may lie much lower. Starts were put in contact, so a barrier may lie between the gas and a structure here.", "known_errors": "Against 25 measured energies of small molecules on bare MgO, TiO₂ and ZnO, r²SCAN+rVV10 passed our check. It missed them by 0.12 eV on average (20% of their mean), always binding too strongly, and changes between like cases by 0.08 eV (23%). The other methods' errors in the energies were 9% in rev-vdW-DF2, 17% in RPBE-D3, 24% in HSE06-D3 and 19% in ωB97M-V. None of those adsorbates had Hf, so this case counts as unchecked. In 76 adsorptions of molecules on silicon and, less often, its oxide and nitride, mostly weak ones, the mean differences from our values corrected to CCSD(T) were 8% (0.05 eV) for r²SCAN+rVV10, 10% for rev-vdW-DF2, 12% for ωB97M-V, 15% for RPBE-D3 and 17% for HSE06-D3. In 70 random cases, two searches that were at least as thorough as this one differed by over 0.05 eV in five (by up to 1.2 eV, or about 50%), and in a sixth only one of them found a minimum with the molecule whole. So a lower structure is missed in a few per cent or more. In 25 cases, 1.3 to 2 times the area moved the energy by 0.02 eV on average (1%), and 0.19 at most. In 27 cases on nine crystalline faces, a slab half as thick again moved it by 0.01 eV on average (1%) and 0.08 at most, but on rutile TiO₂(110) the thickness moved it by up to 0.3 eV (12%).", "notes": ["This slab is the plain cut of the crystal's low-temperature form, and leaves out any reconstruction of the real face."], "doubts": ["Some of these results are doubtful; see the notes after them."], "adsorption_energy_eV": {"r²SCAN+rVV10": -4.41, "rev-vdW-DF2": -3.7, "RPBE-D3": -3.74, "HSE06-D3": -4.85, "ωB97M-V": -4.88}, "agreement": "The 5 functionals agree on the sign. They span 1.18 eV, or 27% of r²SCAN+rVV10's value.", "lower_product_from_another_start": {"about": "So in r²SCAN+rVV10 the whole adsorbate is at best metastable. The barrier to this wasn't calculated and may be high, and other products may lie lower.", "binding": "It is split into C6H18HfN3 (bonded to the surface's O and Ti) and C2H6N (bonded to the surface's Ti). Within the adsorbate 1 Hf–N bond opened.", "energy_from_the_same_zero_eV": {"r²SCAN+rVV10": -5.47, "rev-vdW-DF2": -4.73, "RPBE-D3": -4.74, "HSE06-D3": -5.9, "ωB97M-V": -5.82}}, "in_r²SCAN+rVV10": {"geometry": {"about": "A bond here is a distance within 0.4 Å of the sum of two covalent radii, or 0.3 Å with H.", "binding": "Its Hf is bonded to 3 O of the surface; 3 of its N are each bonded to 1 Ti of the surface. Within the slab 1 Sr–O and 1 Ti–O bonds opened.", "bonds_to_the_surface": {"adsorbate Hf (which had bonds to 4 N) to surface O (which had bonds to 2 Sr and 2 Ti)": {"ang": [2.1, 2.18, 2.27], "bond_index_ICOBI": [0.67, 0.51, 0.44]}, "adsorbate N (which had bonds to 2 C and 1 Hf) to surface Ti (which had bonds to 5 O)": {"ang": [2.05, 2.07, 2.08], "bond_index_ICOBI": [0.61, 0.55, 0.55]}}, "height_of_its_lowest_Hf_over_the_outermost_O_and_Ti_ang": 1.77, "its_most_changed_bonds_free_and_adsorbed_ang": {"Hf–N": [[2.034, 2.447], [2.035, 2.448], [2.034, 2.381], [2.034, 2.113]], "C–N": [[1.449, 1.48], [1.445, 1.476], [1.445, 1.471], [1.445, 1.468]], "C–H": [[1.101, 1.087], [1.096, 1.083], [1.092, 1.08], [1.1, 1.089]]}, "largest_move_in_the_slab_but_for_H_ang": {"O": 0.85}, "shortest_distance_to_its_periodic_images_ang": 2.46}, "parts_of_the_energy_eV": {"straining_the_slab": 3.05, "straining_the_adsorbate": 5.19, "between_its_periodic_images_without_the_slab": -0.04, "joining_the_two_in_those_shapes": -12.61}, "rVV10's_term_within_the_whole_eV": -1.16, "bader_charges_e": {"net_on_the_adsorbate's_atoms": 0.31, "at_its_closest_bonds_before_and_after": {"adsorbate N (which had bonds to 2 C and 1 Hf)": [-1.27, -1.2], "surface Ti (which had bonds to 5 O)": [2.29, 2.26], "adsorbate Hf (which had bonds to 4 N)": [2.4, 2.6], "surface O (which had bonds to 2 Sr and 2 Ti)": [-1.25, -1.28]}}, "dipole_of_the_free_adsorbate_debye": 0.01, "shift_of_the_vacuum_level_on_adsorption_eV": -0.25, "structure": {"about": "In Å, from the slab's nearest atom, with z along the outward normal.", "cell_ang": [[11.005, 0.0, 0.0], [0.0, 11.005, 0.0], [0.0, 0.0, 32.0]], "adsorbate": ["Hf 2.74 0.26 1.67", "C 1.78 3.16 2.70", "N 2.96 2.61 2.02", "C 4.16 3.25 2.57", "H 1.82 4.26 2.71", "H 0.87 2.87 2.17", "H 1.72 2.81 3.73", "H 4.14 4.33 2.35", "H 5.06 2.84 2.11", "H 4.21 3.14 3.65", "C 1.78 -0.48 4.80", "N 2.64 0.08 3.77", "C 3.73 0.70 4.50", "H 1.43 0.30 5.50", "H 0.90 -0.98 4.41", "H 2.33 -1.22 5.41", "H 4.44 1.17 3.84", "H 4.27 -0.03 5.12", "H 3.35 1.47 5.20", "C -0.52 0.49 2.74", "N 0.39 -0.38 1.98", "C 0.25 -1.80 2.35", "H -0.53 1.49 2.31", "H -0.22 0.59 3.79", "H -1.54 0.10 2.71", "H 1.11 -2.17 2.92", "H -0.64 -1.94 2.97", "H 0.15 -2.44 1.47", "C 4.91 -1.98 2.46", "N 5.00 -0.61 1.98", "C 6.15 0.03 2.66", "H 4.84 -2.00 3.56", "H 4.01 -2.48 2.08", "H 5.78 -2.59 2.15", "H 6.21 1.09 2.42", "H 6.09 -0.08 3.75", "H 7.09 -0.44 2.34"], "nearest_atoms_of_the_slab": ["Ti 0.00 0.00 0.00", "Ti 2.92 2.83 -0.04", "Ti 5.59 -0.28 0.01", "O 2.23 -1.37 0.46", "O 1.55 1.24 0.12", "O 4.14 1.06 0.08", "O -1.11 -1.52 -0.24", "Ti 2.93 -2.98 -0.19", "O 7.18 -1.44 -0.04", "O -1.24 1.27 -0.18", "O 4.35 3.97 -0.25", "O 7.03 1.36 -0.09", "O 1.50 -4.14 -0.06", "O 4.53 -1.62 -0.48", "O 1.59 4.08 -0.19", "O -1.23 -4.24 -0.08", "O 4.28 -4.31 -0.07", "O 7.02 -4.19 -0.08", "O 7.08 4.09 -0.05", "Ti 5.72 5.46 -0.23", "Ti -2.59 -2.84 -0.22", "O -1.14 4.02 -0.10", "Sr 0.14 -2.86 -2.05", "Ti -2.73 2.67 -0.21", "Ti 0.06 5.41 -0.21", "Sr 2.95 -0.12 -1.93"]}}, "orbital_levels_from_the_vacuum_eV": {"about": "A thin slab's edges differ from a thick crystal's, and may be those of either face. An empty level within 1.2 eV of the vacuum is left out.", "r²SCAN+rVV10": {"clean_slab_over_the_whole_zone": {"highest_filled": -5.5, "lowest_empty": -3.78}, "free_adsorbate": {"highest_filled": -4.74}, "clean_slab_on_the_mesh": {"highest_filled": -5.65, "lowest_empty": -3.76}, "with_the_adsorbate_on_the_mesh": {"highest_filled": -4.52, "lowest_empty": -3.52, "shares_of_those_on_the_adsorbate": [0.95, 0.01]}}, "HSE06": {"clean_slab_over_the_whole_zone": {"highest_filled": -6.16, "lowest_empty": -3.3}, "free_adsorbate": {"highest_filled": -5.38}, "clean_slab_on_the_mesh": {"highest_filled": -6.31, "lowest_empty": -3.28}, "with_the_adsorbate_on_the_mesh": {"highest_filled": -5.08, "lowest_empty": -3.11, "shares_of_those_on_the_adsorbate": [0.96, 0.01]}}}, "notes_on_the_results": {"doubts": ["It counts as whole, but has 2 Hf–N bonds stretched by over 18%, and so has gone part of the way to a reaction."]}, "runs_below": "They are those on the slab with its adsorbate, and any that ran out of memory. The references' had like inputs, and are left out with their warnings. The first steps were stopped after six on purpose, which the DFT code can call a failure.", "run_times": ["run in the DFT code that needed more memory: 73 s on 8 vCPUs (AMD EPYC).", "relaxations with a learned potential, and not DFT (141 atoms): 87 s on one shared H100.", "search for poses with the learned potential PET-MAD-S 1.6.0 and D3 (141 atoms): 2,464 s on 16 vCPUs (AMD EPYC).", "r²SCAN+rVV10 first steps from several poses in the DFT code, 4 runs (141 atoms): 276 to 1,083 s each on 8 vCPUs (AMD EPYC, Intel Xeon).", "r²SCAN+rVV10 relaxation, 3 runs (141 atoms): 1,174 to 2,688 s each on 8 vCPUs (AMD EPYC, Intel Xeon).", "r²SCAN+rVV10 single point, 2 runs (141 atoms): 857 to 874 s each on 16 vCPUs (AMD EPYC, Intel Xeon).", "rev-vdW-DF2 and RPBE single points, 2 runs (141 atoms): 178 to 231 s each on 8 vCPUs (Intel Xeon).", "HSE06 single point, 2 runs (141 atoms): 917 to 1,116 s each on 16 vCPUs (AMD EPYC, Intel Xeon).", "run in the DFT code that needed more memory, 2 runs: 1,650 to 1,699 s each on 16 vCPUs (Intel Xeon).", "ωB97M-V single point, 2 runs (141 atoms): 2,487 to 3,421 s each on 32 vCPUs (AMD EPYC, Intel Xeon)."]}